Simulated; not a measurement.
{"formula": "NiIrCuSn", "space_group": "F-43m", "property": "plasma frequency and Fermi velocity", "method": {"name": "r²SCAN", "program": "The DFT code and BoltzTraP2 26.3.1", "known_error": "In our tests on 28 metals, its plasma frequencies missed the measured ones by 13% in the median and were mostly too high, most of all in the magnets Fe and FeSn, at 1.7 and 2.6 times the measured."}, "notes": ["BoltzTraP2 interpolated the bands from 120 irreducible k-points. The sums over the Fermi surface are at 300 K, without spin–orbit coupling. The plasma frequency is Drude's, unscreened. All electrons are taken to have one mean free path λ, which isn't calculated. Correlations that make electrons heavier are left out."], "structure": {"cell": {"a": 6.089}, "sites": [["Ni", "4a", 0, 0, 0], ["Ir", "4b", 0.5, 0.5, 0.5], ["Cu", "4c", 0.25, 0.25, 0.25], ["Sn", "4d", 0.75, 0.75, 0.75]], "relaxed_in": "r²SCAN", "starting_structure": "a calculated one from the Alexandria database"}, "values": {"plasma_frequency_eV": 5.71, "rms_fermi_velocity_1e5_m_per_s": 5.59, "resistivity_times_mean_free_path_1e-16_ohm_m2": 9.68}, "ground_state": {"method": "r²SCAN", "program": "dft", "energy_above_hull_meV_per_atom": 84, "magnetic_order": "none"}, "notes_on_the_results": {"notes": ["On their own k-mesh, these sums have 0.56 states per eV and atom at the Fermi level."]}, "run_times": {"this_property": ["r²SCAN single point with band energies, 3 runs (4 atoms, 9×9×9 k-mesh): from 8 s (bands at 56 k-points) to 19 s (bands at 120 k-points) on 4 vCPUs (Intel Xeon), summing to 45 s.", "BoltzTraP2, band interpolation and Boltzmann transport, 2 runs (4 atoms, 5 bands): 10 s (56 irreducible k-points) and 10 s (120 irreducible k-points) on 4 vCPUs (AMD EPYC).", "Together these used 4.3 vCPU-minutes."]}}